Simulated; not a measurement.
{"formula": "Ga2Si2O7", "space_group": "P2_1/c", "property": "point defect", "of": {"defect": "O vacancy", "site": ["O", "4e", 0.2991, 0.5085, 0.1506]}, "method": {"name": "r²SCAN supercell at one k-point, searched from several starting structures in PBEsol, corrected for its size, and set against HSE06's band edges", "program": "VASP 6.6.1, with our DFT code for the band edges and the permittivity, and pydefect 0.10.1 for the correction", "known_error": "Seven anion vacancies' levels were 0.6 eV from measured ones on average; formation energies were 0.5 eV off for Schottky and Frenkel pairs, nearly all in halides, and a like calculation of neutral oxygen vacancies was 0.8 eV off."}, "notes": ["The remaining notes are on the crystal's structure and ground state.", "The gap in r²SCAN is typically 20 to 30% too narrow, by our tests."], "caution": "Some of these results are doubtful; see the notes after them.", "structure": {"cell": {"a": 4.74, "b": 9.414, "c": 5.525, "beta": 102.31}, "sites": [["Ga", "4e", 0.3486, 0.1823, 0.6462], ["Si", "4e", 0.152, 0.6014, 0.3321], ["O", "2a", 0, 0, 0], ["O", "4e", 0.1029, 0.2091, 0.3102], ["O", "4e", 0.2991, 0.5085, 0.1506], ["O", "4e", 0.4044, 0.7018, 0.502]], "relaxed_in": "r²SCAN", "starting_structure": "a calculated one from the Alexandria database"}, "values": {"host_band_gap_eV": 5.83, "stable_charges": [2, 0], "further_charges_may_be_stable": true, "transition_levels": [{"charges": "+2/0", "above_valence_band_eV": 3.27, "below_conduction_band_eV": 2.56}], "formation_energy_with_fermi_level_at_valence_band_top_eV": {"+2": -4.93, "+1": -1.39, "0": 1.6}, "formation_energy_with_fermi_level_in_mid_gap_eV": 0.9, "growth_for_these_energies": {"favours_the_defect": "most", "chemical_potentials_from_elements_at_0_K_eV": {"O": -3.36}, "in_equilibrium_with": ["the phases into which the crystal would decompose, in its place", "solid Ga₂O₃ from the Materials Project", "solid GaO from our own calculations"]}, "opposite_growth": {"chemical_potentials_from_elements_at_0_K_eV": {"O": -1.1}, "in_equilibrium_with": ["the phases into which the crystal would decompose, in its place", "O₂ gas at 1000 K and 1 bar"], "adds_to_formation_energy_eV": 2.26}, "capture_of_a_carrier": {"charge_before": 0, "captures": "hole", "zero_phonon_line_eV": 3.0, "relaxation_energy_eV": 2.3, "mean_phonon_energy_meV": 37, "huang_rhys_factor": 63.0, "classical_barrier_to_nonradiative_capture_eV": 0.05, "emission_peak_if_radiative_eV": null, "emission_width_at_300_K_eV": null}}, "ground_state": {"method": "r²SCAN", "program": "our DFT code", "energy_above_hull_meV_per_atom": 32, "magnetic_order": "none"}, "notes_on_the_results": {"notes": ["Charges from +2 to 0 were calculated, in a supercell of 88 atoms whose images lie 9.9 Å apart. There, at one mean-value k-point, away from Γ, VASP relaxed ten defect structures with PBEsol, and then, with r²SCAN, the best at each charge that the defect held. A relaxation stops, often at its first step in the second functional, once it is predicted to gain under 4 meV more in the first or 8 meV in the second, and that gain is counted. One that runs out of steps may have up to 50 meV left. The size correction (after Kumagai and Oba) uses a static permittivity of 6.6 to 10.4 by axis. Of three sites it is on the one that is lowest at a charge of +2, by 0.27 and 0.40 eV in PBEsol. Its other charges were started only there, and on another site its levels may differ. Of the four sites that O has, only three were calculated.", "Aligned by the mean electrostatic potential, HSE06's valence-band top lies 0.87 eV below r²SCAN's, and its conduction-band bottom 0.35 eV above r²SCAN's, whose gap is 4.61 eV with the supercell's settings. Unless it is said below, a deep level stays put while those edges move, so its depth changes by that edge's shift.", "The level (+2/0) takes more than one electron at once (negative U), and there the charge +1 lies 0.27 eV higher.", "At a charge of +2, one Si atom nearby moves 1.1 Å away from the site, and then has 4 O at 1.60 to 1.73 Å. At a charge of 0, its nearest Si (at first 1.60 Å away) moves about 0.2 Å inwards, and its nearest Ga (at first 1.81 Å away) moves about 0.3 Å inwards.", "These energies put the crystal 32 meV per atom above its competing phases of other formulas, so it is taken as level with them, which narrows the chemical potentials' range or fixes them.", "At a charge of 0 the defect can capture a hole from the valence-band top, which frees 3.00 eV. The atoms then move, by 9.1 amu^½ Å in mass-weighted distance, and give 2.30 eV to phonons, so the emission peaks at 0.69 eV. Of that relaxation, 0.46 eV is the correction for the cell's size, mostly for the ions' polarisation beyond it. The motion and its forces are only those within the cell. By the forces that set off that motion, the phonons' mean energy is 37 meV, and so the Huang–Rhys factor is 63. That makes the band 0.68 eV wide at half its height in the cold, and 0.88 eV at 300 K. The two states' parabolas cross 0.05 eV up, which is the classical barrier to capture without light. Any error in HSE06's gap passes into these energies. This capture is at the level (+1/0), 3.00 eV above the valence-band top and 2.83 eV below the conduction-band bottom. That isn't among the levels above, since the state at a charge of +1 misses being stable by 0.27 eV where it comes nearest. In that state, with one unpaired electron and 63% of the atoms' spin on one Ga, one Si atom nearby moves 1.1 Å away from the site, and then has 4 O at 1.59 to 1.74 Å. Stiff modes rule the phonons' mean energy, so the Huang–Rhys factor is a lower bound. By these energies so much of what the capture frees goes to phonons that it would hardly give light, so its peak and width are only for information. The hole is taken from its band's edge, though by this method it first traps itself in this crystal, by 1.10 eV, which would lower the zero-phonon line by as much. In our tests in GaN, this method's emission peaks were 0.15 to 0.9 eV too low.", "No run was made at a negative charge, since the search stops where PBEsol shows no level of the defect's own for more electrons, so such a state isn't ruled out.", "O₂ is taken as no richer than at 1000 K and 1 bar, and all else is at 0 K. With the Fermi level less than 2.46 eV above the valence-band top its energy is below zero, so it would form until it had pushed the Fermi level back.", "Only the nearest neighbours are listed, so longer bonds may be left out. HSE06 often makes so wide a gap too narrow, by a few tenths of an eV or, in the widest, by over 2 eV, so levels may lie further from one edge or both than is given, and one just inside the true gap may be missed. The edges' error also passes into the formation energies of charged states, and of those with a shallow or localised carrier.", "The remaining notes are on the crystal's structure and ground state.", "Learned potentials relaxed some other structures of this formula and put them higher, and DFT didn't calculate them, so one may still be lower."]}, "run_times": {"this_property": ["Our DFT code, r²SCAN single point (22 atoms, 40 k-points): 8 s on 4 vCPUs (Intel Xeon 6975P-C).", "Our DFT code, HSE06 single point with band energies (22 atoms, 24 k-points, bands at 3 k-points): 76 s on 16 vCPUs (AMD EPYC).", "Our DFT code, r²SCAN single point with band energies (22 atoms, 90 k-points, bands at 4 k-points): 5 s on 16 vCPUs (AMD EPYC).", "Our DFT code, r²SCAN DFPT Γ-point phonons, permittivity and Born charges with their ground state (22 atoms, 40 k-points, further k-points of its own for the field's response): 28 s on 16 vCPUs (AMD EPYC).", "pydefect, finite-size charge corrections, 10 runs: 2 to 4 s each on 4 vCPUs, summing to 28 s.", "Its runs, timed or not, include those on the perfect crystal, and any on an element, but not those behind its hull of competing phases."]}}